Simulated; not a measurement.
{"formula": "LiMgVO4", "space_group": "Cmcm", "property": "the electronic and static permittivities, Born charges and optical vibrations at Γ", "method": {"name": "the dielectric response, starting from the crystal as relaxed in r²SCAN+D3", "program": "our DFT code", "run_in": "r²SCAN+D3", "as_run": ["Our DFT code calculated the response to a field and the vibrations at Γ by perturbation theory in r²SCAN+D3, for the relaxed crystal."], "by_quantity": ["birefringence: r²SCAN+D3, of the electrons alone, at long wavelengths; in size", "refractive index: r²SCAN+D3, of the electrons alone, at long wavelengths"], "in_general": "Perturbation theory gives the electronic permittivity and, except in most magnets, the Born charges. Where it can't take the ground state's functional, another stands in. Harmonic vibrations give the ions' part. Against measurements, r²SCAN's electronic permittivity was typically 5% off (HSE06's 2%), at worst 31% high or 66% low, and the top frequency 3%. Across 120 crystals, r²SCAN's static permittivity was typically 4% off below 20, and 21% above. Our DFT code gives the electrons' response and force constants. A repeat uses VASP. Our own scripts take slopes where runs give only forces or Berry phases, impose symmetry and sum rules, find the modes, and apply Gonze and Lee's formulas."}, "notes": ["Our DFT code calculated the response to a field and the vibrations at Γ by perturbation theory in r²SCAN+D3, for the relaxed crystal."], "structure": {"cell": {"a": 5.597, "b": 8.533, "c": 6.183}, "sites": [["Li", "4c", 0, 0.3379, 0.25], ["Mg", "4a", 0, 0, 0], ["V", "4c", 0, 0.6453, 0.25], ["O", "8f", 0, 0.241, 0.5286], ["O", "8g", 0.245, 0.5189, 0.25]], "relaxed_in": "r²SCAN+D3", "starting_structure": "a measured one from the Crystallography Open Database"}, "values": {"electronic_permittivity": 3.43, "static_permittivity": 8.7, "refractive_index": 1.852, "birefringence": 0.022, "lowest_optical_vibration_at_Γ_in_cm⁻¹": 115, "highest_vibration_at_Γ_without_the_longitudinal_shift_in_cm⁻¹": 925, "highest_vibration_at_Γ_with_the_longitudinal_shift_in_cm⁻¹": 991}, "notes_on_the_results": {"notes": ["Electronic permittivity ε∞, with the ions held: 3.40 along a, 3.48 along b and 3.41 along c, with a mean of 3.43. Well below the gap and above the vibrations, the mean gives a refractive index of 1.852, and the birefringence is 0.022.", "Born charges in e, as means over directions: Li +1.08 (principal values +0.86, +1.09 and +1.30), Mg +2.48 (principal values +2.06, +2.55 and +2.82), V +3.36, O1 −1.66 (principal values −2.94, −1.09 and −0.95), O2 −1.80 (principal values −3.06, −1.19 and −1.15).", "Static permittivity, with the ions free and the cell held: 11.3 along a, 8.00 along b and 6.88 along c, with a mean of 8.71. Of the 5.28 that the ions add to the mean, 1.28 comes from the vibration at 191 cm⁻¹ (kinetic energy 58% O and 34% Li), 0.83 from that at 334 cm⁻¹ (63% Mg and 27% O) and 0.59 from that at 329 cm⁻¹ (53% Mg, 27% O and 20% V). The polar vibrations' mean frequency, weighted by what each adds and taken over inverse squares, is 289 cm⁻¹.", "Optical vibrations at Γ, without the longitudinal shift, run from 115 to 925 cm⁻¹, and number 39. The lowest one's kinetic energy is 45% O, 44% V and 11% Li, and the highest one's 85% O and 14% V. With the field that a long polar wave brings, the highest frequency in any direction is 991 cm⁻¹, and that vibration's kinetic energy is 74% O and 24% V."]}, "run_times": {"this_calculation": ["Our DFT code, r²SCAN+D3 DFPT Γ-point phonons, permittivity and Born charges with their ground state (14 atoms, 60 k-points, further k-points of its own for the field's response): 12 s on 16 vCPUs (AMD EPYC)."]}}